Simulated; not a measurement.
{"formula": "YAl2", "space_group": "Fd-3m", "property": "relaxed structure and ground state", "method": {"name": "HSEsol", "program": "dft", "in_general": "The crystal is relaxed with density functional theory in a plane-wave PAW code, using HSEsol, a hybrid of PBEsol with a quarter of exact exchange at short range, with spin. DFT starts from a learned potential's guess (PET-MAD or PET-OMat) where that lies near the starting structure, and from the starting structure too where the guess goes far. A few collinear magnetic orders are tried wherever a moment survives, and the relaxation keeps the starting symmetry unless such an order lowers it. All this is at 0 K, for perfectly ordered crystals, without zero-point energy, spin–orbit coupling, a Hubbard U or long-range dispersion forces. Here r²SCAN relaxes each crystal first and searches its magnetic orders. HSEsol then relaxes it again on a coarser k-mesh, and its energy is corrected to the usual mesh by the change that r²SCAN shows between the two. In HSE06, where we tested it, that leaves an error of about 2 meV per atom in an insulator, and up to 20 in a metal. Where both functionals give a crystal no moments and a gap of over 0.15 eV, and r²SCAN shows that the coarser mesh displaces its structure, that is corrected in the same way.", "caveats": ["HSEsol keeps HSE06's screening length, which HSE06's authors chose partly by its agreement with 13 solids' measured band gaps."]}, "notes": ["HSEsol began from r²SCAN's result, and ran on a coarser k-mesh. Its energy is corrected to the usual mesh by the change that r²SCAN shows between the two, which in a metal leaves it uncertain by 5 to 20 meV per atom."], "structure": {"origin_choice": 2, "cell": {"a": 7.811}, "sites": [["Y", "8a", 0.125, 0.125, 0.125], ["Al", "16d", 0.5, 0.5, 0.5]], "relaxed_in": "HSEsol", "starting_structure": "a calculated one from the Materials Project", "before_relaxation": {"space_group": "Fd-3m", "origin_choice": 2, "cell": {"a": 7.849}, "sites": [["Y", "8a", 0.125, 0.125, 0.125], ["Al", "16d", 0.5, 0.5, 0.5]]}}, "values": {"volume_Å3_per_atom": 19.86, "density_g_per_cm3": 3.98, "formation_energy_eV_per_atom": -0.606, "band_gap_eV": 0.0, "magnetic_order": "none"}, "notes_on_the_results": {"notes": ["Relaxed YAl₂: space group Fd-3m, 6 atoms in the primitive cell, 19.86 Å³ per atom, 3.98 g/cm³", "Neighbours: Y has 12 Al at 3.24 Å and 4 Y at 3.38 Å. Al has 6 Al at 2.76 Å and 6 Y at 3.24 Å [icosahedron].", "Formation energy: −0.606 eV per atom, from hcp Y (space group P6_3/mmc, ferromagnetic in the lowest state that our search found in HSEsol, unlike the real metal) and fcc Al (space group Fm-3m).", "Magnetism: no moments. No lower state with moments came from a search in r²SCAN.", "r²SCAN had relaxed the crystal to 20.19 Å³ per atom.", "Band gap (HSEsol): none, so it is a metal."]}, "run_times": {"this_calculation": ["r²SCAN single point, 11 runs (6 atoms): from 3 s (7×7×7 k-mesh, light settings) to 12 s (7×7×7 k-mesh, spin-polarised, light settings) on 4 vCPUs (Intel Xeon), summing to 60 s.", "r²SCAN single point, 3 runs (12 atoms, spin-polarised, light settings): from 6 s (256 k-points) to 7 s (216 k-points) on 16 vCPUs (Intel Xeon), summing to 19 s.", "r²SCAN relaxation (6 atoms, 7×7×7 k-mesh, 4 steps): 4 s on 4 vCPUs (Intel Xeon).", "HSEsol relaxation (6 atoms, 5×5×5 k-mesh, 4 steps): 64 s on 16 vCPUs (Intel Xeon).", "Together these used 26 vCPU-minutes."]}}